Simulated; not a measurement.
{"formula": "La2NiBi", "space_group": "Pnma", "property": "phonon-limited electrical resistivity", "method": {"name": "An attempt at harmonic phonons and their coupling to each spin's electrons by linear response in PBEsol, without spin–orbit coupling", "program": "dft", "known_error": "It leaves out magnons and disorder of the spins, and in our tests it gave 0.24 to 0.79 times the measured resistivities of seven magnets that are ordered at 300 K, and Fe's current a polarisation of 21%, against 77% measured in a film (arXiv:2412.20531)."}, "notes": ["It's in PBEsol since we don't run r²SCAN's linear response on magnets."], "caution": "The crystal's structure or ground state is in some doubt; see the notes after the results.", "structure": {"cell": {"a": 8.366, "b": 4.616, "c": 11.891}, "sites": [["La", "4c", 0.0392, 0.25, 0.1973], ["La", "4c", 0.2757, 0.25, 0.9494], ["Ni", "4c", 0.4445, 0.25, 0.5168], ["Bi", "4c", 0.1674, 0.25, 0.6565]], "relaxed_in": "r²SCAN+rVV10", "starting_structure": "a calculated one from the Open Quantum Materials Database"}, "values": {"resistivity_300K_microohm_cm": null}, "ground_state": {"method": "r²SCAN+rVV10", "program": "dft", "energy_above_hull_meV_per_atom": 0, "magnetic_order": "antiferromagnetic"}, "notes_on_the_results": {"notes": ["No value is given. PBEsol loses its moments, so the response would be of another state than the ground state's. Either state may be the real one.", "The remaining notes are on the crystal's structure and ground state.", "Only some starts reach its moments, and DFT often gives such a metal moments that the real one lacks, so this one's may not be real."]}, "run_times": {"this_property": ["PBEsol single point, 2 runs (16 atoms): 72 s (192 k-points) and 80 s (30 k-points, spin-polarised) on 4 vCPUs (Intel Xeon).", "PBEsol single point (16 atoms, 192 k-points, spin-polarised): 63 s on 16 vCPUs (Intel Xeon).", "PBEsol relaxation (16 atoms, 96 k-points, 5 steps): 24 s on 16 vCPUs (Intel Xeon).", "Together these used 33 vCPU-minutes."]}}